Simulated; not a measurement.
{"formula": "La6AgZn3", "space_group": "P2_1/m", "property": "electric field gradients and quadrupole couplings", "method": {"name": "r²SCAN", "program": "dft", "known_error": "In our tests on 74 crystals, 83 quadrupole couplings of various elements lay typically 10% from the measured ones, and within 25% four times in five, though small ones can be far off."}, "notes": ["The gradients are for atoms at rest. Vzz is the tensor's principal value of largest size. A coupling is the size of eQVzz/h, for the isotope's tabulated quadrupole moment Q (Stone, IAEA, INDC(NDS)-0833, 2021). A site's number counts its element's sites in the structure's order."], "caution": "Some of these results are doubtful; see the notes after them.", "structure": {"cell": {"a": 9.336, "b": 5.344, "c": 11.901, "beta": 108.71}, "sites": [["La", "2e", 0.027, 0.25, 0.4081], ["La", "2e", 0.2301, 0.25, 0.9942], ["La", "2e", 0.3784, 0.25, 0.3613], ["La", "2e", 0.4068, 0.25, 0.6271], ["La", "2e", 0.6654, 0.25, 0.1943], ["La", "2e", 0.8528, 0.25, 0.8267], ["Ag", "2e", 0.5479, 0.25, 0.9103], ["Zn", "2e", 0.1125, 0.25, 0.7126], ["Zn", "2e", 0.7359, 0.25, 0.5269], ["Zn", "2e", 0.9671, 0.25, 0.1258]], "relaxed_in": "r²SCAN", "starting_structure": "a calculated one from the Alexandria database"}, "values": {"sites": {"La1": {"Vzz_1e21_V_per_m2": 5.65, "asymmetry": 0.73, "Vzz_axis": "at 66° to its shortest bond (to Zn)", "isotope": "139La", "quadrupole_coupling_size_MHz": 28.1, "highest_NQR_line_MHz": 5.68}, "La2": {"Vzz_1e21_V_per_m2": -1.6, "asymmetry": 0.94, "Vzz_axis": "along b", "isotope": "139La", "quadrupole_coupling_size_MHz": 7.98, "highest_NQR_line_MHz": 1.55}, "La3": {"Vzz_1e21_V_per_m2": -6.59, "asymmetry": 0.93, "Vzz_axis": "at 56° to its shortest bond (to La)", "isotope": "139La", "quadrupole_coupling_size_MHz": 32.8, "highest_NQR_line_MHz": 6.38}, "La4": {"Vzz_1e21_V_per_m2": -11.4, "asymmetry": 0.27, "Vzz_axis": "at 87° to its shortest bond (to La)", "isotope": "139La", "quadrupole_coupling_size_MHz": 56.8, "highest_NQR_line_MHz": 12.1}, "La5": {"Vzz_1e21_V_per_m2": -1.06, "asymmetry": 0.68, "Vzz_axis": "along a", "isotope": "139La", "quadrupole_coupling_size_MHz": 5.29, "highest_NQR_line_MHz": 1.08}, "La6": {"Vzz_1e21_V_per_m2": -8.81, "asymmetry": 0.25, "Vzz_axis": "at 84° to its shortest bond (to Zn)", "isotope": "139La", "quadrupole_coupling_size_MHz": 43.9, "highest_NQR_line_MHz": 9.35}, "Ag": {"Vzz_1e21_V_per_m2": 1.52, "asymmetry": 0.26}, "Zn1": {"Vzz_1e21_V_per_m2": 1.21, "asymmetry": 1.0, "isotope": "67Zn", "quadrupole_coupling_size_MHz": 3.57, "highest_NQR_line_MHz": 0.944}, "Zn2": {"Vzz_1e21_V_per_m2": -1.84, "asymmetry": 0.8, "isotope": "67Zn", "quadrupole_coupling_size_MHz": 5.43, "highest_NQR_line_MHz": 1.48}, "Zn3": {"Vzz_1e21_V_per_m2": -0.75, "asymmetry": 0.61, "isotope": "67Zn", "quadrupole_coupling_size_MHz": 2.22, "highest_NQR_line_MHz": 0.626}}}, "ground_state": {"method": "r²SCAN", "program": "dft", "energy_above_hull_meV_per_atom": 39, "magnetic_order": "none"}, "notes_on_the_results": {"notes": ["At Ag, Zn1, Zn2 and Zn3, a coarser mesh of k-points may change the gradient by up to a quarter, or by 0.04 × 10²¹ V/m² where it is small.", "Where the asymmetry is near 1, Vzz's sign and axis say little."]}, "run_times": {"this_property": ["r²SCAN single point with electric field gradients, 2 runs (20 atoms): 41 s (168 k-points) and 46 s (336 k-points) on 16 vCPUs."]}}